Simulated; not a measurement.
{"formula": "ScFe2BP", "space_group": "I4mm", "property": "Bader charges", "method": {"name": "r²SCAN, with Bader's analysis of the density", "program": "our DFT code", "known_error": "In our tests on over 100 crystals, our DFT code's and VASP's mean charges of an element differed by 0.01 e in the median, and by about 0.3 e at most, in perchlorates, where our DFT code's match a calculation with all the electrons."}, "notes": ["A Bader charge is not an oxidation state: in a salt it's usually smaller, and in an alloy it also counts how the atoms share the space.", "Our own script averages the atoms' charges, and gives any maximum of the density on a bond between two like atoms of a non-metal or metalloid to those atoms.", "Electrons between the atoms, as in an electride, count as an atom's unless the density has a maximum there.", "The remaining notes are on the crystal's structure and ground state.", "r²SCAN puts the magnetic metals Cr, Fe and Co too low in energy beside many of their compounds, so one that has been made can seem unstable, most of all where that element is among its competing phases.", "r²SCAN can give a metal moments that are too large, or that the real one lacks, and can choose the wrong order."], "values": {"mean_charges_e": {"Sc": 1.61, "Fe": 0.24, "B": -0.71, "P": -1.38}, "mean_basin_volumes_Å3": {"Sc": 9.9, "Fe": 11.3, "B": 10.5, "P": 17.2}}, "structure": {"cell": {"a": 3.539, "c": 9.597}, "sites": [["Sc", "2a", 0, 0, 0], ["Fe", "4b", 0, 0.5, 0.2385], ["B", "2a", 0, 0, 0.6025], ["P", "2a", 0, 0, 0.3973]], "relaxed_in": "r²SCAN", "starting_structure": "a calculated one from the Open Quantum Materials Database"}, "ground_state": {"method": "r²SCAN", "program": "our DFT code", "energy_above_hull_meV_per_atom": 143, "magnetic_order": "ferromagnetic"}, "run_times": {"this_property": ["Our DFT code, r²SCAN single point with Bader charges (5 atoms, 1,600 k-points, spin-polarised): 59 s on 4 vCPUs (AMD EPYC)."]}}